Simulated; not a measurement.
{"formula": "MgTi5O10", "space_group": "P2_1/m", "property": "relaxed structure and formation energy", "method": {"name": "r²SCAN", "program": "dft", "known_error": "On oxides and halides in our tests, it missed measured formation enthalpies by 0.07 eV per atom and volumes by 1% on average. Its competing phases and elements may have used any of our builds. Put on one zero, their energies agreed within 0.13 meV per atom in nine of ten, but about one magnetic run in fifty ended in another state."}, "notes": ["A learned potential took the relaxation's first steps, and DFT finished it. No distortion of lower symmetry was looked for, except any that an order of spins or orbitals brings, so the crystal may be unstable against one.", "The hull is built from a list of measured and predicted phases of these elements, in the same method. Most of those were relaxed by a learned potential and then loosely by DFT, which in a few left the potential's cell as it was.", "In our tests the cohesive energies of 22 transition metals missed by 0.4 eV per atom on average, and a compound carries its elements' errors in proportion.", "A label such as Ti1 counts that element's sites, in the structure's order.", "The formation energy is relative to hcp Mg, ω-Ti (lower in r²SCAN than its usual form) and O₂ molecules.", "Our list of phases has no other structure of this formula, so none was compared.", "The relaxed crystal is itself among the listed phases, one from the Materials Project.", "Without a U, r²SCAN can turn an insulating oxide or halide with moments into a metal.", "r²SCAN can give a metal moments that are too large, or that the real one lacks, and can choose the wrong order."], "caution": "Some of these results are doubtful; see the notes after them.", "values": {"formation_energy_eV_per_atom": -3.26, "energy_above_hull_meV_per_atom": 0, "cohesive_energy_eV_per_atom": 6.61, "band_gap_eV": 0.0, "states_at_fermi_level_per_eV_per_atom": 0.16, "unenhanced_sommerfeld_coefficient_mJ_per_K2_per_mol_of_atoms": 0.38, "density_g_per_cm3": 3.83, "volume_Å3_per_atom": 11.49, "magnetic_order": "ferromagnetic", "kind_of_order_is_decided_in_this_method": false, "net_moment_μB_per_formula_unit": 2.0, "dimensions_of_bonding": 3, "is_polar": false, "nearest_neighbours_Å": {"Ti–O": 1.81, "Mg–O": 2.0}, "neighbours": {"Mg": "6 O (2 at 2.00, 2 at 2.09 and 2 at 2.16 Å)", "Ti1": "6 O at 1.94 to 2.13 Å", "Ti2 and Ti3": "6 O at 1.81 to 2.16 Å", "O1 and O2": "3 Ti at 2.00 to 2.06 Å and 1 Mg at 2.09 Å", "O3": "2 Ti at 1.81 and 1.96 Å and 1 Mg at 2.00 Å", "O4": "3 Ti (1 at 1.94, 1 at 1.95 and 1 at 2.13 Å) and 1 Mg at 2.16 Å", "O5": "4 Ti at 1.97 to 2.16 Å", "O6": "3 Ti (1 at 1.89, 1 at 1.94 and 1 at 2.02 Å)"}, "shortest_distances_of_other_pairs_Å": {"Ti–Ti": 2.94, "Mg–Ti": 3.12}, "lowest_mixture_of_other_formulas": [{"formula": "Mg2Ti7O15", "space_group": "P2_1/m", "share_of_atoms": 0.75, "formation_energy_eV_per_atom": -3.268, "structure_is_from": "the Materials Project"}, {"formula": "Ti4O7", "space_group": "P-1", "share_of_atoms": 0.172, "formation_energy_eV_per_atom": -3.264, "structure_is_from": "the Materials Project"}, {"formula": "Ti2O3", "space_group": "R-3c", "share_of_atoms": 0.078, "formation_energy_eV_per_atom": -3.164, "structure_is_from": "the Materials Project"}], "energy_above_that_mixture_meV_per_atom": -1}, "structure": {"cell": {"a": 5.221, "b": 9.99, "c": 7.477, "beta": 109.5}, "sites": [["Mg", "2e", 0.0399, 0.25, 0.1534], ["Ti", "2e", 0.5434, 0.25, 0.6545], ["Ti", "4f", 0.0465, 0.0622, 0.8208], ["Ti", "4f", 0.4546, 0.565, 0.6835], ["O", "2e", 0.4165, 0.25, 0.3697], ["O", "2e", 0.9089, 0.25, 0.8572], ["O", "4f", 0.1831, 0.6117, 0.7722], ["O", "4f", 0.2182, 0.067, 0.0953], ["O", "4f", 0.2858, 0.5687, 0.4056], ["O", "4f", 0.3222, 0.118, 0.7264]], "relaxed_in": "r²SCAN", "before_relaxation": {"source": "a calculated one from the Materials Project", "space_group": "P2_1/m", "cell": {"a": 5.226, "b": 9.991, "c": 7.498, "beta": 109.42}, "sites": [["Mg", "2e", 0.04, 0.25, 0.1519], ["Ti", "2e", 0.5432, 0.25, 0.654], ["Ti", "4f", 0.0457, 0.0617, 0.821], ["Ti", "4f", 0.4546, 0.5649, 0.6832], ["O", "2e", 0.4158, 0.25, 0.3696], ["O", "2e", 0.9085, 0.25, 0.8569], ["O", "4f", 0.1827, 0.6122, 0.7726], ["O", "4f", 0.2184, 0.0671, 0.0956], ["O", "4f", 0.2851, 0.5687, 0.4061], ["O", "4f", 0.3227, 0.118, 0.7263]]}}, "notes_on_the_results": {"notes": ["The states at the Fermi level are averaged over about 0.1 eV. Its bands overlap so little that this average may be what gives it most of them, so they and the Sommerfeld coefficient are only rough.", "Another state ties with parallel spins, which are shown by convention.", "In r²SCAN+U the crystal comes out antiferromagnetic instead.", "Through its 6 O, Mg shares edges with 6 Ti, and corners with 4 Ti. Through its 6 O, Ti1 shares edges with 6 Ti, and corners with 2 Mg and 2 Ti (Ti–O–Ti 154°). Through its 6 O, Ti2 shares edges with 2 Mg and 4 Ti, and corners with 4 Ti (Ti–O–Ti 131 to 154°). Through its 6 O, Ti3 shares edges with 1 Mg and 5 Ti, and corners with 1 Mg and 3 Ti (Ti–O–Ti 129 to 150°).", "The magnetic order is undecided, since the lowest states are too close to rank with confidence.", "It has no gap, as the valence and conduction bands overlap, by at least 0.04 eV."]}, "run_times": {"relaxation_and_ground_state": ["The learned potential PET-MAD, first guess at the structure, which DFT may not use (32 atoms): 14 s on 4 vCPUs (Intel Xeon).", "r²SCAN single point (32 atoms, 36 k-points, spin-polarised): 37 s on 4 vCPUs (Intel Xeon 6975P-C).", "r²SCAN single point, 78 runs: from 10 s (32 atoms, 80 k-points, light settings) to 2.0 min (64 atoms, 144 k-points, spin-polarised) on 16 vCPUs, summing to 57 min.", "r²SCAN single point (32 atoms, 240 k-points, spin-polarised): 4 s on one H100 GPU.", "r²SCAN relaxation, 4 runs (spin-polarised): from 35 s (32 atoms, 108 k-points, 6 steps) to 85 s (64 atoms, 60 k-points, 5 steps) on 16 vCPUs, summing to 4.2 min.", "r²SCAN single point with band energies, 4 runs (32 atoms, 288 k-points, spin-polarised): from 54 s (bands at 15 k-points) to 1.8 min (bands at 223 k-points) on 16 vCPUs (AMD EPYC), summing to 4.7 min.", "Together these used 18 vCPU-hours and 4 s of an H100."]}}